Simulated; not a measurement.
{"formula": "SrAu2Ge2", "space_group": "I4/mmm", "property": "surface energy and work function", "of": {"face": "(0 0 1)", "terminations": ["Sr, with Ge at 1.25 Å beneath it as cut", "Ge, with 2 Au at 1.34 Å beneath it as cut"]}, "method": {"name": "r²SCAN on a slab", "program": "dft", "known_error": "In our r²SCAN tests, work functions were 0.2 eV too low on average and up to 0.7 (37 faces of 16 crystals), and five elements' mean surface energies within 21% of measurement; compounds' are untested."}, "notes": ["The surface stress is rough: in our test on one face of a metal, it went from 0.8 to 1.9 N/m with the mesh and the thickness.", "The cut breaks 19.3 Sr–Au (3.45 Å), 19.3 Sr–Ge (3.45 Å) and 4.8 Ge–Ge (2.51 Å) bonds per nm², for the two new faces together.", "The slab's two sides differ, so its energy and stress are their means, and any pair of numbers is in the order of the terminations.", "The slab is bare and stoichiometric. A learned potential (PET-OMat) chose its cut and starting positions, from which r²SCAN relaxed it, with its middle held. A reconstruction may have been missed, and no other thickness was tried.", "The values leave out spin–orbit coupling."], "caution": "Some of these results are doubtful; see the notes after them.", "structure": {"cell": {"a": 4.549, "c": 10.365}, "sites": [["Sr", "2a", 0, 0, 0], ["Au", "4d", 0, 0.5, 0.25], ["Ge", "4e", 0, 0, 0.3789]], "relaxed_in": "r²SCAN", "starting_structure": "a measured one from the Crystallography Open Database", "slab": {"atoms": 15, "thickness_A": 15.5, "surface_cell": {"a": 4.55, "b": 4.55, "gamma": 90.0}}}, "values": {"mean_surface_energy_J_per_m2": 1.01, "work_function_eV": [2.13, 4.54], "mean_tensile_surface_stress_averaged_over_directions_N_per_m": 0.2, "outer_atoms_move_out_from_slab_middle_A": [{"Sr": -0.32}, {"Ge": -0.1}]}, "ground_state": {"method": "r²SCAN", "program": "dft", "energy_above_hull_meV_per_atom": 0, "magnetic_order": "none"}, "notes_on_the_results": {"notes": ["The final run, on a finer mesh than the relaxation's, leaves forces of up to 0.09 eV/Å, so the moves are rough.", "Another cut of this face gives 0.89 J/m².", "Another cut of this face gives 0.98 J/m²."]}, "run_times": {"this_property": ["The learned potential PET-OMat, first guess at the structure, which DFT may not use (5 atoms): 10 s on 4 vCPUs (AMD EPYC).", "The learned potential PET-OMat, screening and relaxations of candidate slabs, 3 runs (at most 112 atoms): from 36 s (1 face) to 3.9 min (13 faces) on 16 vCPUs, summing to 5.2 min.", "r²SCAN relaxation in a fixed cell, 6 runs (cell with vacuum): from 24 s (15 atoms, 64 k-points, 5 steps) to 2.0 min (30 atoms, 64 k-points, 8 steps) on 16 vCPUs (AMD EPYC), summing to 7.5 min.", "r²SCAN single point, 7 runs: from 26 s (10 atoms, 960 k-points) to 93 s (30 atoms, 84 k-points, cell with vacuum) on 16 vCPUs, summing to 6.6 min.", "r²SCAN single point, 4 runs: from 43 s (5 atoms, 1,872 k-points) to 84 s (5 atoms, 2,016 k-points) on 4 vCPUs (AMD EPYC), summing to 4.0 min.", "Together these used 5.4 vCPU-hours.", "These runs were for 6 cuts of its faces together."]}}